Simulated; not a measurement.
{"formula": "Zn2TeSe", "space_group": "R3m", "property": "self-trapping of a carrier as a small polaron", "of": {"carrier": "hole"}, "method": {"name": "r²SCAN+rVV10 supercell at one k-point, searched from several distortions in PBEsol, with the carrier's self-interaction avoided by taking its energy from an orbital of the distorted, neutral cell and its forces from a run with a twentieth of it", "program": "VASP 6.6.1, with our DFT code for the permittivities", "known_error": "In 34 cases in oxides and halides, of which only three were free holes, it agreed with measurement on whether a carrier traps itself."}, "notes": ["The values leave out spin–orbit coupling.", "The remaining notes are on the crystal's structure and ground state.", "Without spin–orbit coupling, a narrow gap in r²SCAN+rVV10 of a compound of Sb, Te, Hg or Tl can be too wide as well as too narrow.", "With spin–orbit coupling a gap in r²SCAN+rVV10 is usually too narrow, so it needn't be nearer the real one than the gap without."], "caution": "The crystal's structure or ground state is in some doubt; see the notes after the results.", "values": {"trapping_energy_eV": 0.0}, "structure": {"cell": {"a": 4.151, "c": 20.311}, "sites": [["Zn", "3a", 0, 0, 0], ["Zn", "3a", 0, 0, 0.4894], ["Te", "3a", 0, 0, 0.6189], ["Se", "3a", 0, 0, 0.1201]], "relaxed_in": "r²SCAN+rVV10", "starting_structure": "a calculated one from the Materials Project"}, "ground_state": {"method": "r²SCAN+rVV10", "program": "our DFT code", "energy_above_hull_meV_per_atom": 31, "magnetic_order": "none"}, "notes_on_the_results": {"notes": ["The supercell has 48 atoms, and its images lie 11.0 Å apart. In that cell, at one mean-value k-point, away from Γ, VASP relaxed six starting distortions with PBEsol, in which none bound the hole, and then the likeliest of them with r²SCAN+rVV10. In r²SCAN+rVV10, at that k-point, the undistorted cell's highest filled orbital is 61% on Te, 22% on Zn and 17% on Se, counting only what lies within spheres about the atoms.", "No self-trapped hole was found. From the likeliest starting structure it spread too far to count as localised in both functionals, even when the forces that it exerts on the atoms were artificially increased. So the trapping energy is given as 0. A large polaron, wider than the cell, isn't ruled out.", "A starting distortion around a single atom was calculated for Te, Zn and Se. The valence-band top is mixed with Zn's 3d levels, which r²SCAN+rVV10 puts too high. That favours a free hole, so a hole that would trap itself may have been missed.", "The remaining notes are on the crystal's structure and ground state.", "Another structure of this formula, one from Alexandria in space group I-42d, lies 17 meV per atom below the crystal."]}, "run_times": {"this_property": ["Our DFT code, r²SCAN single point, 2 runs (4 atoms): 4 s (108 k-points) and 7 s (392 k-points) on 4 vCPUs.", "Our DFT code, r²SCAN single point with band energies, 2 runs (4 atoms, 108 k-points): 5 s (bands at 68 k-points) and 9 s (bands at 3 k-points) on 4 vCPUs.", "Our DFT code, r²SCAN DFPT Γ-point phonons, permittivity and Born charges with their ground state (4 atoms, 256 k-points, 864-point k-mesh for the density and further k-points of its own for the field's response): 2.5 min on 4 vCPUs (Intel Xeon Platinum 8488C)."]}}